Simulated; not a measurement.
{"formula": "Zr2Ni2GaSb", "space_group": "I-42d", "property": "quasiparticle band gap", "method": {"name": "G₀W₀ from r²SCAN with the DFT code's correction for the incomplete basis, without phonons or spin–orbit coupling, but for the values that name the coupling", "program": "The DFT code, with the basis correction from", "known_error": "In our tests on 9 compounds of Fe, Co or Ni, G₀W₀ from r²SCAN with the basis correction and the self-energy's diagonal alone missed 9 measured band gaps by 0.3 eV on average (by 35% in the median) and by 0.4 at worst, and was too wide in 8 and too narrow in 1. Spin–orbit coupling was included in 7 of those tests."}, "notes": ["If the gap lies between d levels of Ni, it is among the least sure in GW, and can change by over 0.5 eV with the functional that GW starts from.", "For the gap with spin–orbit coupling, each band edge is moved as the coupling moves it in r²SCAN.", "Coordinates of k are in the reciprocal axes of the conventional cell."], "structure": {"cell": {"a": 6.005, "c": 11.986}, "sites": [["Zr", "8c", 0, 0, 0.2427], ["Ni", "8d", 0.2495, 0.25, 0.125], ["Ga", "4a", 0, 0, 0], ["Sb", "4b", 0, 0, 0.5]], "relaxed_in": "r²SCAN", "starting_structure": "a calculated one from the Open Quantum Materials Database"}, "values": {"band_gap_eV": 0.8, "gap_type": "direct, or nearly so", "valence_top_at": "Γ", "conduction_bottom_at": "Γ", "least_direct_gap_eV": 0.8, "numerical_error_eV": 0.25, "quasiparticle_weight_at_valence_top": 0.76, "quasiparticle_weight_at_conduction_bottom": 0.72, "gap_between_the_same_states_in_r²SCAN_eV": 0.71, "gap_between_the_same_states_with_bare_exchange_eV": 2.2, "band_gap_with_spin_orbit_eV": 0.8, "least_direct_gap_with_spin_orbit_eV": 0.8}, "ground_state": {"method": "r²SCAN", "program": "dft", "energy_above_hull_meV_per_atom": 0, "band_gap_eV": 0.71, "band_gap_with_spin_orbit_eV": 0.71, "magnetic_order": "none"}, "notes_on_the_results": {"notes": ["Other k-points, in another valley or along a flat band, lie so near an edge in energy that whether the gap is direct is too close to tell. Taken at face value, the valence band is 0.03 eV lower at a point near k = (0.2, 0.2, 0) than at Γ, and the conduction band is 0.03 eV higher at the zone-boundary point k = (0, 0, 1) than at Γ.", "On 64 k-points, with the screening and the empty bands cut off at 100 eV, G₀W₀'s gap is an unconverged 1.16 eV between the final edge states. Extrapolating the mesh, from 32 and 64 points, changes that by 0.00 eV. The DFT code's own correction for the incomplete basis, taken from two further runs on that finer mesh, one without it and one with it and with the program's own choice of bands and screening cutoff, changes it by −0.36 eV. The numerical error is about ±0.25 eV, mostly from the basis. The basis's share of that error isn't measured for this crystal, but is taken as 40% of the correction, and at least 0.25 eV.", "The compact d levels of Ni converge very slowly with the basis in GW, so where they form a band edge, the gap rests on the DFT code's correction for that basis, and may be off by a few tenths of an eV.", "Spin–orbit coupling changes r²SCAN's gap by under 0.02 eV.", "As is usual, this G₀W₀ takes only the self-energy's diagonal, and linearises the quasiparticle equation. The weights Z are from the runs without the basis correction.", "The DFT code gives the quasiparticle levels and their correction for the basis, and our own scripts extrapolate them in k-points and interpolate them onto a denser mesh of k-points."]}, "run_times": {"this_property": ["G₀W₀@r²SCAN quasiparticle energies with their ground state (12 atoms, 32 k-points, 579 bands, 100 eV screening cutoff): 2.6 min on 4 vCPUs (Intel Xeon).", "G₀W₀@r²SCAN quasiparticle energies with their ground state (12 atoms, 4×4×4 k-mesh, 579 bands, 100 eV screening cutoff): 54 s on 16 vCPUs (Intel Xeon).", "r²SCAN single point with band energies, 2 runs (12 atoms, 5×5×5 k-mesh): 20 s (bands at 1 k-point) and 23 s (bands at 10 k-points) on 4 vCPUs (Intel Xeon).", "G₀W₀@r²SCAN quasiparticle energies without the basis correction, with their ground state (12 atoms, 4×4×4 k-mesh, 579 bands, 100 eV screening cutoff): 42 s on 16 vCPUs (Intel Xeon).", "G₀W₀@r²SCAN quasiparticle energies with the basis correction, with their ground state (12 atoms, 4×4×4 k-mesh, 395 bands, 100 eV screening cutoff): 44 s on 16 vCPUs (Intel Xeon).", "r²SCAN+SOC single point with band energies (12 atoms, 75 k-points, with a search for the band edges over many further k-points): 18 s on 16 vCPUs (AMD EPYC).", "Together these used 55 vCPU-minutes."]}}